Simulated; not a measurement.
{"formula": "HfZrO4", "space_group": "Cmmm", "property": "a dopant's or impurity's charge states, levels and formation energy", "of": {"defect": "Sb on Zr's site"}, "series": ["Guests on Zr's site in HfZrO4 (Cmmm)", "Sb on Zr's site in different crystals"], "results": {"r²SCAN": {"method": {"name": "r²SCAN supercell at one k-point, searched from several starting structures in PBEsol, corrected for its size, and set against HSE06's band edges, with the energies of the states that are stable or nearly so from a larger supercell of 144 atoms", "program": "VASP 6.6.1 for the supercells and the alignment of the band edges, and our DFT code for the host's permittivities, gap in HSE06 and competing phases, with our own scripts for the search, the relaxations and the size correction", "known_error": "As it's run here, 16 levels of single donors were 0.12 eV from measured ones on average, or 39% of their mean depth. It gave no value for 4 more, which may be the harder ones. The tests of the method as it's run here weren't blind: the calculation, and our rules for which values count, were refined after results on those cases had been seen, though nothing was fitted to them. With earlier builds and no larger supercell, a blind test missed our pass mark on 20 donors, whose depths were 0.15 eV from measured ones on average (75% of the mean depth). Formation energies were checked only for 8 interstitial 3d metals in Si, and were 0.43 eV (16%) from measured ones on average, and mostly too low.", "formation_energies": "They are VASP's, all raised by 0.02 eV, which is our DFT code's difference from it on single points at a charge of +1, each with its own elements. That is because VASP's PAW files here are lighter. At a charge of −1 the shifted energy still lies about 0.17 eV below our DFT code's."}, "values": {"host_band_gap_in_HSE06_eV": 5.3, "stable_charges": [1, -1], "transition_levels": [{"charges": "+1/-1", "above_valence_band_eV": 3.42, "below_conduction_band_eV": 1.88}], "formation_energy_with_fermi_level_at_valence_band_top_eV": {"+1": -2.87, "0": 0.93, "-1": 3.97}, "formation_energy_with_fermi_level_in_mid_gap_eV": -0.22, "growth_for_these_energies": {"favours_the_defect": "most", "chemical_potentials_from_elements_at_0_K_eV": {"Sb": -0.57, "Zr": -7.32}, "in_equilibrium_with": ["the phases into which the crystal would decompose, in its place", "solid SbO₂ from the Materials Project", "solid ZrO₂ from the Materials Project"]}, "capture_of_a_carrier": {"charge_before": -1, "captures": "hole", "zero_phonon_line_eV": 3.04, "relaxation_energy_eV": 1.16, "mean_phonon_energy_meV": 67, "huang_rhys_factor": 17.3, "classical_barrier_to_nonradiative_capture_eV": 0.77, "emission_peak_if_radiative_eV": 1.88, "emission_width_at_300_K_eV": 0.71}}, "bader_charges": {"method": "Bader's partition of r²SCAN's density in our DFT code, on VASP's structures and spins, in units of e. They are usually much smaller than formal charges.", "by_the_cell's_charge": {"+1": {"guest": 3.1, "atom_that_it_replaces": 2.72, "nearest_neighbours": [{"element": "O", "count": 6, "mean_charge": -1.34, "in_the_perfect_crystal": -1.36}]}, "−1": {"guest": 2.09, "atom_that_it_replaces": 2.72, "nearest_neighbours": [{"element": "O", "count": 6, "mean_charge": -1.34, "in_the_perfect_crystal": -1.36}]}}}, "second_code": {"method": "Our DFT code repeated the stable states in r²SCAN as single points on VASP's structures and spins, with its own PAW files and its own energies of the elements. It then searched each for a lower electronic state, with the spin free and the atoms held. The structures, the band edges, any change in a larger supercell and any hydrogen-like estimate are taken from the first calculation, so those aren't checked.", "levels_above_valence_band": {"(+1/−1)": {"VASP_eV": 3.42, "dft_eV": 3.5, "difference_as_percent_of_the_gap": 1.6}}, "formation_energy_from_the_elements_in_mid_gap": {"VASP_eV": 6.51, "dft_eV": 6.53, "difference_as_percent": 0.3}, "search_by_charge": {"+1": "It found no state more than 0.05 eV lower.", "−1": "It found no state more than 0.05 eV lower."}}, "g0w0": {"method": "Our DFT code ran G₀W₀ from r²SCAN, without spin–orbit coupling, on the host's own cell, with a k-mesh of 5×3×3, and on the defect's closed shells, with the supercell's 72 sites and one k-point. A closed shell's quasiparticle gives the level with the atoms held, and our own code corrects that for the cell's size, taking its charge as a point. VASP's energy of the relaxation that follows is added where an electron leaves, and subtracted where one arrives. A level that takes several electrons at once is the mean of its steps. These levels weren't converged in the cell's size or checked against measurements, and a d or f level can depend strongly on the functional from which G₀W₀ starts.", "host's_gap_eV": 5.73, "levels": {"(+1/−1)": {"r²SCAN's_level_as_percent_of_HSE06's_gap": 65, "G₀W₀'s_level_above_its_valence_band_eV": 3.61, "as_percent_of_its_gap": 63, "steps": [{"from_charge": 1, "to_charge": 0, "G₀W₀'s_level_with_the_atoms_held_eV": 5.08, "r²SCAN's_relaxation_energy_eV": 0.95, "change_in_a_larger_supercell_eV": 0.02}, {"from_charge": -1, "to_charge": 0, "G₀W₀'s_level_with_the_atoms_held_eV": 1.91, "r²SCAN's_relaxation_energy_eV": 1.16, "change_in_a_larger_supercell_eV": 0.01}]}}}}, "HSE06": {"method": {"name": "HSE06 supercell at one k-point, with the atoms relaxed from where r²SCAN left them after a search in PBEsol, and corrected for its size, with r²SCAN's changes of energy in a larger supercell of 144 atoms", "program": "Our DFT code, after the semilocal runs in VASP 6.6.1, with our own scripts for the search, the relaxations and the size correction", "known_error": "As it's run here, 19 levels of single donors were 0.10 eV from measured ones on average, or 32% of their mean depth. It gave no value for 1 more, which may be the harder ones. The tests of the method as it's run here weren't blind: the calculation, and our rules for which values count, were refined after results on those cases had been seen, though nothing was fitted to them. With an earlier build of VASP, no larger supercell and the atoms held, a blind test missed our pass mark on 20 donors, whose depths were 0.13 eV from measured ones on average (59% of the mean depth)."}, "values": {"host_band_gap_eV": 5.36, "stable_charges": [1, -1], "transition_levels": [{"charges": "+1/-1", "above_valence_band_eV": 3.52, "below_conduction_band_eV": 1.84}]}}, "DD-RSH-CAM": {"method": {"name": "DD-RSH-CAM supercell at one k-point, with the atoms relaxed from where r²SCAN left them after a search in PBEsol, and corrected for its size, with r²SCAN's changes of energy in a larger supercell of 144 atoms", "program": "Our DFT code, after the semilocal runs in VASP 6.6.1, with our own scripts for the search, the relaxations and the size correction", "known_error": "As it's run here, 20 levels of single donors were 0.15 eV from measured ones on average, or 50% of their mean depth, and mostly too deep. The tests of the method as it's run here weren't blind: the calculation, and our rules for which values count, were refined after results on those cases had been seen, though nothing was fitted to them. With an earlier build of VASP, no larger supercell and the atoms held, a blind test missed our pass mark on 17 donors, whose depths were 0.19 eV from measured ones on average (79% of the mean depth)."}, "values": {"host_band_gap_eV": 6.52, "stable_charges": [1, -1], "transition_levels": [{"charges": "+1/-1", "above_valence_band_eV": 4.36, "below_conduction_band_eV": 2.16}]}}}, "agreement": "The functionals r²SCAN, HSE06 and DD-RSH-CAM agree that this defect can turn positive (a donor level) or negative (an acceptor level), and that it is stable at a charge of +1 and −1. A level counts here however deep it is, and needn't dope the crystal. The one level that can be compared is (+1/−1): r²SCAN, HSE06 and DD-RSH-CAM put it 65%, 66% and 67% of the way up their gaps, and differ by 2% of the gap. These results aren't independent: the hybrids start from r²SCAN's structures and spins, or from each other's, and try no other charge, and r²SCAN takes HSE06's band edges.", "formation_energy_from_the_elements_in_mid_gap": {"about": "The guest comes from its element at 0 K, and any atom that it replaces returns to its own, so no compound limits their chemical potentials. The Fermi level is in the middle of HSE06's gap, and each method has its own lowest charge there. The elements have r²SCAN's structures and magnetic orders in each method, but for weak moments and moves worth under 0.05 eV, and any change that r²SCAN found in a larger supercell is added in each. Unless it's noted otherwise, the r²SCAN and rev-vdW-DF2 values are VASP's, shifted by our DFT code's difference from it on single points in r²SCAN. The HSE06 value comes from the same code and supercells as its levels, with no dispersion forces. The rev-vdW-DF2 value comes from single points in VASP on r²SCAN's structures and spins, at each charge within 0.5 eV of the lowest in r²SCAN. HSE06's and rev-vdW-DF2's formation energies haven't been checked against measurements. HSE06's value rests on elemental Zr, and a hybrid is poorly suited to a metal with partly filled d bands.", "r²SCAN": {"program": "VASP, shifted towards our DFT code", "charge": 1, "energy_eV": 6.53}, "HSE06": {"program": "our DFT code", "charge": 1, "energy_eV": 6.59, "by_charge_with_fermi_level_at_valence_band_top_eV": {"+1": 3.91, "−1": 10.94}}, "rev-vdW-DF2": {"program": "VASP, shifted towards our DFT code", "charge": 1, "energy_eV": 6.49}, "agreement": {"on_the_sign": "they agree", "spread_eV": 0.1, "spread_as_percent_of_the_mean_size": 2}}, "explaining_quantities": {"about": "These are for the first supercell, and the charges that came out stable, except those whose energy is only an estimate. Each functional relaxes from the last one's structure, and stops once it's predicted to gain under 8 meV more (16 in r²SCAN, after its first step), so distances may be a few hundredths of an Å off its own minimum, or still the last one's. One k-point can split bonds that should be equal, by as much as 6% for a soft centre in a narrow gap, and so a splitting of that size doesn't show a real distortion. A guest's move off its site may be false too. Orbitals are Kohn–Sham ones at the supercell's one k-point, which misses the band edges, and count from that functional's own valence-band top with no correction for the cell's charge, so they aren't transition levels. The nearest atoms needn't all be bonded.", "host_band_edges_on_r²SCAN's_structure_with_the_mean_potentials_aligned": {"r²SCAN": {"valence_band_top_eV": 0.0, "conduction_band_bottom_eV": 4.17}, "HSE06": {"valence_band_top_eV": -0.7, "conduction_band_bottom_eV": 4.59}}, "host_static_permittivity_in_r²SCAN_principal_values": [27.3, 30.3, 32.2], "r²SCAN": {"moments_and_shares": "within VASP's atomic spheres", "nearest_atoms_of_the_replaced_atom_Å": {"O": [2.11, 2.11, 2.11, 2.11, 2.11, 2.11]}, "by_charge": {"+1": {"nearest_atoms_Å": {"O": [2.0, 2.0, 2.0, 2.0, 2.01, 2.02]}, "guest_off_its_site_Å": 0.0, "largest_move_of_a_host_atom_Å": 0.12, "the_cell's_moment_μB": 0, "highest_filled_orbital": {"eV": -0.13, "percent_on_the_guest": 0}, "lowest_empty_orbital": {"eV": 3.63, "percent_on_the_guest": 22}}, "-1": {"no_atom_moved_in_this_functional": true, "nearest_atoms_Å": {"O": [2.21, 2.22, 2.23, 2.25, 2.25, 2.27]}, "guest_off_its_site_Å": 0.01, "largest_move_of_a_host_atom_Å": 0.16, "the_cell's_moment_μB": 0, "highest_filled_orbital": {"eV": 1.69, "percent_on_the_guest": 30}, "lowest_empty_orbital": {"eV": 4.38, "percent_on_the_guest": 0}}}}, "HSE06": {"moments_and_shares": "Hirshfeld's and Voronoi's, in our DFT code", "nearest_atoms_of_the_replaced_atom_Å": {"O": [2.1, 2.1, 2.1, 2.1, 2.11, 2.11]}, "by_charge": {"+1": {"nearest_atoms_Å": {"O": [1.99, 2.0, 2.0, 2.0, 2.01, 2.01]}, "guest_off_its_site_Å": 0.01, "largest_move_of_a_host_atom_Å": 0.11, "the_cell's_moment_μB": 0, "highest_filled_orbital": {"eV": -0.13, "percent_on_the_guest": 0}, "lowest_empty_orbital": {"eV": 4.83, "percent_on_the_guest": 16}}, "-1": {"nearest_atoms_Å": {"O": [2.21, 2.22, 2.23, 2.25, 2.25, 2.26]}, "guest_off_its_site_Å": 0.0, "largest_move_of_a_host_atom_Å": 0.17, "the_cell's_moment_μB": 0, "highest_filled_orbital": {"eV": 1.99, "percent_on_the_guest": 28}, "lowest_empty_orbital": {"eV": 5.53, "percent_on_the_guest": 0}}}}, "DD-RSH-CAM": {"moments_and_shares": "Hirshfeld's and Voronoi's, in our DFT code", "nearest_atoms_of_the_replaced_atom_Å": {"O": [2.09, 2.09, 2.09, 2.09, 2.11, 2.11]}, "by_charge": {"+1": {"nearest_atoms_Å": {"O": [1.98, 1.98, 1.99, 1.99, 2.0, 2.01]}, "guest_off_its_site_Å": 0.01, "largest_move_of_a_host_atom_Å": 0.12, "the_cell's_moment_μB": 0, "highest_filled_orbital": {"eV": -0.13, "percent_on_the_guest": 0}, "lowest_empty_orbital": {"eV": 6.08, "percent_on_the_guest": 14}}, "-1": {"nearest_atoms_Å": {"O": [2.22, 2.23, 2.23, 2.25, 2.25, 2.26]}, "guest_off_its_site_Å": 0.0, "largest_move_of_a_host_atom_Å": 0.17, "the_cell's_moment_μB": 0, "highest_filled_orbital": {"eV": 2.28, "percent_on_the_guest": 29}, "lowest_empty_orbital": {"eV": 6.69, "percent_on_the_guest": 0}}}}}, "structure": {"host": {"relaxed_in": "r²SCAN", "relaxed_by": "our DFT code", "cell": {"a": 6.855, "b": 6.871, "c": 3.238}, "sites": [["Hf", "2a", 0, 0, 0], ["Zr", "2c", 0.5, 0, 0.5], ["O", "4g", 0.3043, 0, 0], ["O", "4j", 0, 0.1935, 0.5]], "starting_structure": "a calculated one from the Materials Project"}, "defect_in_r²SCAN": {"supercell_vectors_Å": [[6.855, -6.871, 0.0], [-6.855, -6.871, 0.0], [0.0, 0.0, -9.715]], "the_16_nearest_atoms_from_the_guest_by_charge_Å": {"+1": [["O", -1.31, 0.0, 1.51], ["O", 1.31, 0.0, 1.51], ["O", -1.3, 0.0, -1.52], ["O", 1.31, 0.0, -1.52], ["O", 0.0, 2.01, -0.01], ["O", 0.0, -2.02, -0.01], ["Zr", 0.0, 0.0, 3.24], ["Zr", 0.0, 0.0, -3.26], ["O", -3.44, -1.32, 0.0], ["O", -3.44, 1.32, -0.01], ["O", 3.44, 1.32, -0.01], ["O", 3.44, -1.32, -0.01], ["Hf", -3.43, 0.0, 1.6], ["Hf", 0.0, 3.43, 1.63], ["Hf", -3.43, 0.0, -1.61], ["Hf", 3.44, 0.0, 1.6]], "-1": [["O", 0.0, -2.21, 0.01], ["O", 0.0, 2.22, 0.01], ["O", -1.4, 0.0, -1.74], ["O", 1.41, 0.0, -1.75], ["O", -1.4, -0.02, 1.76], ["O", 1.42, -0.01, 1.77], ["Zr", 0.0, 0.0, -3.24], ["Zr", 0.01, 0.0, 3.25], ["O", -3.41, 1.32, 0.01], ["O", 3.42, 1.32, 0.01], ["O", 3.42, -1.32, 0.01], ["O", -3.42, -1.32, 0.01], ["Hf", -3.43, 0.0, -1.62], ["Hf", 3.43, 0.0, -1.62], ["Hf", -3.43, 0.0, 1.64], ["Hf", 3.44, 0.0, 1.64]]}}}, "notes": {"on all the methods": ["Charges from +1 to −1 were calculated, in a supercell of 72 atoms whose images lie 9.7 Å apart. There, at one mean-value k-point, away from Γ, VASP relaxed 24 defect structures with PBEsol, and then, with r²SCAN, the best at each charge that the defect held. A relaxation stops, often at its first step in the second functional, once it is predicted to gain under 4 meV more in the first or 8 meV in the second (16 after its first step), and that gain is counted. One that runs out of steps may have up to 50 meV left. The size correction (after Kumagai and Oba) uses a static permittivity of 27 to 32 by axis. Of the structures in PBEsol, 12 began from random distortions, at charges of +1, 0 and −1. Where PBEsol left other forms near the best there, the lowest few were relaxed in r²SCAN too. That stage found no clearly lower state that is counted.", "Only the nearest neighbours are listed, so longer bonds may be left out.", "Every value leaves out spin–orbit coupling, which in r²SCAN hardly changes the host's gap.", "The host was relaxed with its symmetry kept. On a coarser k-mesh that both codes took, VASP's gap with the supercell's PAW files differs from our DFT code's in HSE06 by −0.014 eV (−0.3%), and in DD-RSH-CAM by −0.007 eV (−0.1%).", "DD-RSH-CAM's share of exact exchange comes from the electronic permittivity in r²SCAN, and wasn't made self-consistent. Fitted to the screening in the random-phase approximation on r²SCAN's bands, its inverse range is 1.44 Å⁻¹.", "The search can still miss a lower structure. In 91 settled defects of a random sample, twelve further random starting structures at each charge that they held lowered the least energy at some Fermi level by over 0.1 eV in 11, in r²SCAN's first supercell. The median of those falls was 0.4 eV (17% of the gap), and the largest 1.9 eV. Counting unstable charges too, 27 of 424 states fell by over 0.1 eV. This record's values include no such further random structures.", "To scale any error here, 0.1 eV is 1.9% of this crystal's gap in HSE06. The tests and other runs of ours that the methods' notes cite mostly used earlier builds of the programs."], "on r²SCAN": ["Aligned by the mean electrostatic potential, HSE06's valence-band top lies 0.70 eV below r²SCAN's, and its conduction-band bottom 0.42 eV above r²SCAN's, whose gap is 4.17 eV with the supercell's settings. Unless it is said below, a deep level stays put while those edges move, so its depth changes by that edge's shift.", "With r²SCAN, VASP also relaxed the states that are stable or nearly so in a larger supercell, of 144 atoms whose images lie 13.7 Å apart, and corrected them likewise. That changed their energies by 0.00 eV at +1, +0.03 eV at 0 and +0.03 eV at −1. The results include those changes, while the structures and the relaxation that follows a capture are the first cell's. Any other charge takes the change of the nearest one that was repeated. Counting from the valence-band top, the first cell alone gave (+1/−1) at 3.41 eV.", "The level (+1/−1) takes more than one electron at once (negative U), and there the charge 0 lies 0.38 eV higher.", "At a charge of +1, it has 6 O at 2.00 Å, where Zr had 6 O at 2.10 Å. At a charge of −1, it has 6 O at 2.21 to 2.27 Å, where Zr had 6 O at 2.10 Å.", "These energies put the crystal 53 meV per atom above its competing phases of other formulas, so it is taken as level with them, which narrows the chemical potentials' range or fixes them.", "At a charge of −1 the defect can capture a hole from the valence-band top, which frees 3.04 eV. The atoms then move, by 1.4 amu^½ Å in mass-weighted distance, and give 1.16 eV to phonons, so the emission peaks at 1.88 eV. Of that relaxation, 0.34 eV is the correction for the cell's size, mostly for the ions' polarisation beyond it. The motion and its forces are only those within the cell. By the forces that set off that motion, the phonons' mean energy is 67 meV, and so the Huang–Rhys factor is 17. That makes the band 0.66 eV wide at half its height in the cold, and 0.71 eV at 300 K. The two states' parabolas cross 0.77 eV up, which is the classical barrier to capture without light. Any error in HSE06's gap passes into these energies. This capture is at the level (0/−1), 3.04 eV above the valence-band top and 2.25 eV below the conduction-band bottom. That isn't among the levels above, since the state at a charge of 0 misses being stable by 0.38 eV where it comes nearest. In that state, with one unpaired electron and 31% of the atoms' spin on one Sb, it has 6 O at 2.12 Å, where Zr had 6 O at 2.10 Å. Stiff modes rule the phonons' mean energy, so the Huang–Rhys factor is a lower bound. The hole is taken from its band's edge, though by this method it first traps itself in this crystal, by 0.34 eV, which would lower the zero-phonon line by as much. In our tests of an earlier version of this method in GaN, emission peaks were 0.15 to 0.9 eV too low, or 4 to 26% of its gap.", "O₂ is taken as no richer than at 1000 K and 1 bar, and all else is at 0 K. With the Fermi level less than 2.87 eV above the valence-band top, or less than 1.32 eV below the conduction-band bottom, its energy is below zero, so it would form until it had pushed the Fermi level back. No growth is in equilibrium with so unstable a crystal. ", "HSE06 often makes so wide a gap too narrow, by a few tenths of an eV or, in the widest, by over 2 eV, so levels may lie further from one edge or both than is given, and one just inside the true gap may be missed. The edges' error also passes into the formation energies of charged states, and of those with a shallow or localised carrier.", "The chemical potentials rest on energies at 0 K in r²SCAN, by our DFT code, of the elements, the host and any competing phases, each relaxed within its symmetry and searched for lower magnetic states in small cells. Those phases were picked from lists of known and predicted crystals by earlier calculations and learned potentials' estimates, so one may have been missed. Unmeasured cells that seem to be only the host with a little of the guest weren't counted.", "The formation energy depends only on the difference between the two chemical potentials, and other pairs may give the same."], "on HSE06": ["Our DFT code then relaxed the perfect cell and three of the defect's structures in HSE06, on the same lattice. The perfect cell's atoms moved by up to 0.01 Å, which gained 0.09 eV, and the defect's structures were given the same moves beforehand. The valence-band top and the gap of 5.36 eV are HSE06's by our DFT code for the crystal's own cell, whose atoms were relaxed likewise, but on a k-mesh and with its symmetry kept. That widened the gap by 0.06 eV.", "At each structure's end our DFT code searched for a lower electronic state, with the net spin free. The atoms were held in that search, so it can miss a state that is lower only once they have moved. For the states that count it found none more than 0.03 eV lower.", "With r²SCAN, VASP also relaxed the states that are stable or nearly so in a larger supercell, of 144 atoms whose images lie 13.7 Å apart, and corrected them likewise. That changed their energies by 0.00 eV at +1, +0.03 eV at 0 and +0.03 eV at −1. HSE06 wasn't run in that cell, and its energies at those charges are given the same changes. Any other charge takes the change of the nearest one that was repeated.", "As the Fermi level rises through the gap, the defect's charge goes from +1 to −1. (+1/−1) lies 3.52 eV above the valence-band top and 1.84 eV below the conduction-band bottom. It takes more than one electron at once (negative U), and there the charge 0 lies 0.47 eV higher.", "Counting from the valence-band top, the study from r²SCAN's energies, in HSE06's gap of 5.30 eV on r²SCAN's structure, has (+1/−1) at 3.42 eV.", "At a charge of +1, it has 6 O at 2.00 Å, where Zr had 6 O at 2.10 Å. At a charge of −1, it has 6 O at 2.21 to 2.26 Å, where Zr had 6 O at 2.10 Å.", "The defect's own relaxation in HSE06 gained 0.00 eV at +1, 0.00 eV at 0 and 0.00 eV at −1.", "The following capture's numbers are only for information, and aren't settled, since one of its two states isn't counted as stable. At a charge of −1 the defect can capture a hole from the valence-band top, which frees 3.05 eV. The atoms then move, by 1.5 amu^½ Å in mass-weighted distance, and give 1.26 eV to phonons, so the emission peaks at 1.78 eV. Of that relaxation, 0.35 eV is the correction for the cell's size, mostly for the ions' polarisation beyond it. The motion and its forces are only those within the cell. By the forces that set off that motion, the phonons' mean energy is 69 meV, and so the Huang–Rhys factor is 18. That makes the band 0.70 eV wide at half its height in the cold, and 0.75 eV at 300 K. The two states' parabolas cross 0.63 eV up, which is the classical barrier to capture without light. Any error in HSE06's gap passes into these energies. This capture is at the level (0/−1), 3.05 eV above the valence-band top and 2.31 eV below the conduction-band bottom. That isn't among the levels above, since the state at a charge of 0 misses being stable by 0.47 eV where it comes nearest. In that state, with one unpaired electron, it has 6 O at 2.12 Å, where Zr had 6 O at 2.10 Å.", "HSE06 often makes so wide a gap too narrow, by a few tenths of an eV or, in the widest, by over 2 eV, so levels may lie further from one edge or both than is given, and one just inside the true gap may be missed."], "on DD-RSH-CAM": ["Our DFT code then relaxed the perfect cell and three of the defect's structures in DD-RSH-CAM, on the same lattice. The perfect cell's atoms moved by up to 0.02 Å, which gained 0.13 eV, and the defect's structures were given the same moves beforehand. The valence-band top and the gap of 6.52 eV are DD-RSH-CAM's by our DFT code for the crystal's own cell, whose atoms were relaxed likewise, but on a k-mesh and with its symmetry kept. That widened the gap by 0.09 eV. DD-RSH-CAM's share of exact exchange falls from 100% at short range to 22% at long range, which is the inverse of the crystal's electronic permittivity, and is half way between at 0.3 Å. Where a band edge is made of d levels whose shell isn't full, DD-RSH-CAM's gap can be far too wide: by 1 to 3 eV in the monoxides from MnO to NiO (Liu et al., 2020, J. Phys.: Condens. Matter 32, 015502). In our tests it is 0.7 eV too wide in TiO₂, whose shell is empty, and in LiCoO₂, whose cobalt has no moment, it is 6.5 eV where HSE06 gives 4.2.", "At each structure's end our DFT code searched for a lower electronic state, with the net spin free. The atoms were held in that search, so it can miss a state that is lower only once they have moved. For the states that count it found none more than 0.03 eV lower.", "With r²SCAN, VASP also relaxed the states that are stable or nearly so in a larger supercell, of 144 atoms whose images lie 13.7 Å apart, and corrected them likewise. That changed their energies by 0.00 eV at +1, +0.03 eV at 0 and +0.03 eV at −1. DD-RSH-CAM wasn't run in that cell, and its energies at those charges are given the same changes. Any other charge takes the change of the nearest one that was repeated.", "As the Fermi level rises through the gap, the defect's charge goes from +1 to −1. (+1/−1) lies 4.36 eV above the valence-band top and 2.16 eV below the conduction-band bottom. It takes more than one electron at once (negative U), and there the charge 0 lies 0.53 eV higher.", "Counting from the valence-band top, the study from r²SCAN's energies, in HSE06's gap of 5.3 eV, has (+1/−1) at 3.42 eV. That puts (+1/−1) 1.88 eV below HSE06's conduction-band bottom.", "At a charge of +1, it has 6 O at 1.99 Å, where Zr had 6 O at 2.09 Å. At a charge of −1, it has 6 O at 2.22 to 2.26 Å, where Zr had 6 O at 2.09 Å.", "The defect's own relaxation in DD-RSH-CAM gained 0.00 eV at +1, 0.00 eV at 0 and 0.01 eV at −1."]}, "run_times": ["HSE06 single point, with a search for lower states, in our DFT code, 2 runs (72 atoms): 493 to 1,610 s each on 8 vCPUs (AMD EPYC, Intel Xeon).", "HSE06 relaxation, with a search for lower states, in our DFT code, 4 runs (72 atoms): 308 to 726 s each on 8 vCPUs (AMD EPYC).", "HSE06 band edges of the host in our DFT code (6 atoms): 9 s on 16 vCPUs (AMD EPYC).", "HSE06 relaxation of the host's own cell in our DFT code (6 atoms): 38 s on 8 vCPUs (Intel Xeon).", "HSE06 band edges of the host in our DFT code (6 atoms): 15 s on 8 vCPUs (AMD EPYC).", "DD-RSH-CAM single point, with a search for lower states, in our DFT code (72 atoms): 762 s on 8 vCPUs (AMD EPYC).", "DD-RSH-CAM relaxation, with a search for lower states, in our DFT code, 4 runs (72 atoms): 475 to 1,588 s each on 8 vCPUs (AMD EPYC).", "DD-RSH-CAM band edges of the host in our DFT code (6 atoms): 15 s on 16 vCPUs (AMD EPYC).", "DD-RSH-CAM relaxation of the host's own cell in our DFT code (6 atoms): 37 s on 8 vCPUs (AMD EPYC).", "DD-RSH-CAM band edges of the host in our DFT code (6 atoms): 45 s on 8 vCPUs (Intel Xeon).", "HSE06 single point of a reference in our DFT code, 2 runs (2 atoms): 36 to 41 s each on 8 vCPUs (AMD EPYC).", "r²SCAN single point, with a search for lower states, in our DFT code, 3 runs (72 atoms): 51 to 211 s each on 8 vCPUs (AMD EPYC, Intel Xeon).", "r²SCAN single point of a reference in our DFT code, 2 runs (2 atoms): 5 to 8 s each on 8 vCPUs (AMD EPYC).", "G₀W₀ of the host in our DFT code (6 atoms): 7 s on 16 vCPUs (AMD EPYC).", "G₀W₀ of a doped supercell in our DFT code, 2 runs (72 atoms): 58 to 59 s each on 16 vCPUs (Intel Xeon)."]}